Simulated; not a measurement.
{"formula": "LaCo3Si7", "space_group": "R-3c", "property": "relaxed structure and formation energy", "method": {"name": "r²SCAN", "program": "dft", "known_error": "On alloys and other crystals with few anions or none in our tests, it missed measured formation enthalpies by 0.05 eV per atom and volumes by 1.5% on average. Its competing phases and elements may have used any of our builds. Put on one zero, their energies agreed within 0.13 meV per atom in nine of ten, but about one magnetic run in fifty ended in another state."}, "notes": ["A learned potential took the relaxation's first steps, and DFT finished it. No distortion of lower symmetry was looked for, except any that an order of spins or orbitals brings, so the crystal may be unstable against one.", "The hull is built from a list of measured and predicted phases of these elements, in the same method. Most of those were relaxed by a learned potential and then loosely by DFT, which in a few left the potential's cell as it was.", "In our tests the cohesive energies of 22 transition metals missed by 0.4 eV per atom on average, and a compound carries its elements' errors in proportion.", "The states at the Fermi level are averaged over about 0.1 eV.", "A label such as Si1 counts that element's sites, in the structure's order.", "The formation energy is relative to double hcp La, ferromagnetic fcc Co (lower in r²SCAN than its usual form) and diamond Si.", "Our list of phases has no other structure of this formula, so none was compared.", "r²SCAN puts the magnetic metals Cr, Fe and Co too low in energy beside many of their compounds, so one that has been made can seem unstable, most of all where that element is among its competing phases. In our tests, the formation energies of CoSb, Co₂P, Zr₂Co, HfCo₂, FeGe, FeSi and Cr₃Si lay about 0.1 to 0.2 eV per atom above measured ones, but those of Pt's alloys with Cr or Fe (CrPt₃, FePt, FePt₃ and Fe₃Pt) lay about as far below."], "values": {"formation_energy_eV_per_atom": -0.368, "energy_above_hull_meV_per_atom": 133, "cohesive_energy_eV_per_atom": 4.98, "band_gap_eV": 0.0, "states_at_fermi_level_per_eV_per_atom": 0.17, "unenhanced_sommerfeld_coefficient_mJ_per_K2_per_mol_of_atoms": 0.41, "density_g_per_cm3": 5.56, "volume_Å3_per_atom": 13.92, "magnetic_order": "none", "dimensions_of_bonding": 3, "is_polar": false, "nearest_neighbours_Å": {"Co–Si": 2.32, "La–Co": 3.0}, "neighbours": {"La": "6 Co at 3.00 Å and 12 Si (6 at 3.05 and 6 at 3.10 Å)", "Co": "7 Si (2 at 2.32, 1 at 2.35 and 4 at 2.45 Å) and 2 La at 3.00 Å", "Si1": "3 Co at 2.35 Å and 6 Si at 2.62 Å", "Si2": "3 Co (1 at 2.32 and 2 at 2.45 Å), 5 Si (2 at 2.58, 2 at 2.62 and 1 at 2.67 Å) and 2 La at 3.05 and 3.10 Å"}, "shortest_distances_of_other_pairs_Å": {"Co–Co": 3.98}, "lowest_mixture_of_other_formulas": [{"formula": "CoSi2", "space_group": "Fm-3m", "share_of_atoms": 0.545, "formation_energy_eV_per_atom": -0.401, "structure_is_from": "the Materials Project"}, {"formula": "LaCoSi3", "space_group": "I4mm", "share_of_atoms": 0.455, "formation_energy_eV_per_atom": -0.62, "structure_is_from": "the Materials Project"}], "energy_above_that_mixture_meV_per_atom": 133}, "structure": {"cell": {"a": 7.424, "c": 19.242}, "sites": [["La", "6b", 0, 0, 0], ["Co", "18e", 0.3165, 0, 0.25], ["Si", "6a", 0, 0, 0.25], ["Si", "36f", 0.0095, 0.2052, 0.138]], "relaxed_in": "r²SCAN", "before_relaxation": {"source": "a guess, made by putting other elements into a known structure and scaling its cell", "space_group": "R-3c", "cell": {"a": 7.366, "c": 19.509}, "sites": [["La", "6b", 0, 0, 0], ["Co", "18e", 0.3167, 0, 0.25], ["Si", "6a", 0, 0, 0.25], ["Si", "36f", 0.0115, 0.2008, 0.1377]]}}, "notes_on_the_results": {"notes": ["No lower state came from starting with parallel spins."]}, "run_times": {"relaxation_and_ground_state": ["The learned potential PET-OMat, first guess at the structure, which DFT may not use (22 atoms): 11 s on 4 vCPUs (AMD EPYC).", "r²SCAN single point, 2 runs (22 atoms): 11 s (5×5×5 k-mesh, light settings) and 18 s (3×3×3 k-mesh, spin-polarised) on 4 vCPUs (AMD EPYC).", "r²SCAN single point, 3 runs (22 atoms): from 8 s (5×5×5 k-mesh, spin-polarised, light settings) to 18 s (7×7×7 k-mesh) on 16 vCPUs (AMD EPYC), summing to 36 s.", "r²SCAN relaxation (22 atoms, 5×5×5 k-mesh, 6 steps): 15 s on 16 vCPUs (AMD EPYC).", "r²SCAN single point with band energies (22 atoms, 162 k-points, bands at 101 k-points): 20 s on 16 vCPUs (Intel Xeon).", "Together these used 22 vCPU-minutes."]}}